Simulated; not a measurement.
{"formula": "Sr2La6Cu3TiO16", "space_group": "Cmmm", "property": "band gap", "method": {"name": "HSE06, without phonons or spin–orbit coupling", "program": "dft", "known_error": "In our tests on nine magnetic oxides of copper, HSE06's gap was always wider than the measured one, by 1.4 eV on average."}, "notes": ["Whether the gap is direct is judged in the zone of the magnetic cell, which is twice as large as the crystal's primitive cell and folds its bands.", "Excitations within a partly filled d shell can absorb light far below this gap.", "The remaining notes are on the crystal's structure and ground state.", "r²SCAN can choose the wrong magnetic order, or give one to a crystal that really has none."], "values": {"band_gap_eV": 3.35, "gap_type": "indirect", "least_direct_gap_eV": 3.58, "sizes_of_the_largest_moments_within_atomic_spheres_μB": {"Cu": 0.71}}, "structure": {"cell": {"a": 5.382, "b": 13.106, "c": 10.77}, "sites": [["Sr", "4i", 0, 0.1434, 0], ["La", "4j", 0, 0.1387, 0.5], ["La", "8n", 0, 0.36, 0.2559], ["Cu", "2c", 0.5, 0, 0.5], ["Cu", "4k", 0, 0, 0.2489], ["Ti", "2b", 0.5, 0, 0], ["O", "4i", 0, 0.3424, 0], ["O", "4j", 0, 0.3169, 0.5], ["O", "8n", 0, 0.1854, 0.2592], ["O", "8o", 0.2493, 0, 0.3751], ["O", "8o", 0.2538, 0, 0.1263]], "relaxed_in": "r²SCAN", "starting_structure": "a calculated one from the Materials Project"}, "ground_state": {"method": "r²SCAN", "program": "dft", "energy_above_hull_meV_per_atom": 26, "band_gap_eV": 1.1, "magnetic_order": "antiferromagnetic"}, "run_times": {"this_property": ["HSE06 single point with band energies (56 atoms, 9 k-points, bands at 5 k-points, spin-polarised): 2.1 min on 32 vCPUs (AMD EPYC)."]}}